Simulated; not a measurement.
{"formula": "CsMg4P3", "space_group": "P4/mmm", "property": "relaxed structure and formation energy", "method": {"name": "r²SCAN+rVV10", "program": "dft"}, "notes": ["A learned potential took the relaxation's first steps, and DFT finished it. No distortion of lower symmetry was looked for, except any that an order of spins or orbitals brings, so the crystal may be unstable against one.", "The hull is built from a list of measured and predicted phases of these elements, in the same method. Most of those were relaxed by a learned potential and then loosely by DFT, which in a few left the potential's cell as it was.", "A label such as P1 counts that element's sites, in the structure's order.", "The formation energy is relative to bcc Cs, hcp Mg and black P (measured enthalpies usually start from red P or else from white P, which lies higher).", "Our list of phases has no other structure of this formula, so none was compared.", "The gap in r²SCAN+rVV10 is typically 20 to 30% too narrow, by our tests."], "values": {"formation_energy_eV_per_atom": -0.813, "energy_above_hull_meV_per_atom": 0, "cohesive_energy_eV_per_atom": 3.15, "band_gap_eV": 1.69, "gap_is_direct": false, "least_direct_gap_eV": 1.76, "density_g_per_cm3": 2.7, "volume_Å3_per_atom": 24.82, "magnetic_order": "none", "dimensions_of_bonding": 3, "is_polar": false, "nearest_neighbours_Å": {"Mg–P": 2.51, "Cs–P": 3.88}, "neighbours": {"Cs": "8 P at 3.88 Å [CsP₈ cube]", "Mg": "4 P (2 at 2.51 and 2 at 2.72 Å) [MgP₄ tetrahedron, angles 107 to 120°]", "P1": "8 Mg at 2.72 Å", "P2": "4 Mg at 2.51 Å and 4 Cs at 3.88 Å"}, "shortest_distances_of_other_pairs_Å": {"Mg–Mg": 3.08}, "lowest_mixture_of_other_formulas": [{"formula": "Mg3P2", "space_group": "Ia-3", "share_of_atoms": 0.625, "formation_energy_eV_per_atom": -0.811, "structure_is_from": "the Materials Project"}, {"formula": "CsMgP", "space_group": "P4/nmm", "share_of_atoms": 0.375, "formation_energy_eV_per_atom": -0.815, "structure_is_by_analogy": true}], "energy_above_that_mixture_meV_per_atom": -1}, "structure": {"cell": {"a": 4.358, "c": 10.456}, "sites": [["Cs", "1a", 0, 0, 0], ["Mg", "4i", 0, 0.5, 0.3447], ["P", "1b", 0, 0, 0.5], ["P", "2h", 0.5, 0.5, 0.2249]], "relaxed_in": "r²SCAN+rVV10", "before_relaxation": {"source": "a calculated one, made by putting other elements into a structure from the Materials Project or the Crystallography Open Database and relaxing it with the learned potential PET-OMat", "space_group": "P4/mmm", "cell": {"a": 4.399, "c": 10.643}, "sites": [["Cs", "1a", 0, 0, 0], ["Mg", "4i", 0, 0.5, 0.3464], ["P", "1b", 0, 0, 0.5], ["P", "2h", 0.5, 0.5, 0.2276]]}}, "notes_on_the_results": {"notes": ["Through its 4 P, Mg shares edges with 5 Mg, and corners with 10 Mg (Mg–P–Mg 107 to 180°). That count leaves out Cs.", "The relaxed crystal is itself among the listed phases, one built by analogy with a form of CsZn₄P₃.", "No moments survive from a start with parallel spins.", "The band gap is indirect, from a point near k = (0.08, 0.08, 0) to M. The least direct gap lies at Γ. Here k is in the reciprocal axes of the conventional cell."], "on_the_method": {"known_error": "On compounds with a large volume per atom in our tests, it missed measured formation enthalpies by 0.06 eV per atom and volumes by 1.7% on average. Its competing phases and elements may have used any of our builds. Put on one zero, their energies agreed within 0.13 meV per atom in nine of ten, but about one magnetic run in fifty ended in another state."}}, "run_times": {"relaxation_and_ground_state": ["r²SCAN+rVV10 single point, 2 runs (8 atoms): 8 s (196 k-points) and 13 s (64 k-points, spin-polarised) on 4 vCPUs (Intel Xeon).", "r²SCAN+rVV10 relaxation (8 atoms, 64 k-points, 5 steps): 5 s on 16 vCPUs (AMD EPYC).", "r²SCAN+rVV10 single point with band energies, 2 runs (8 atoms, 64 k-points): 6 s (bands at 15 k-points) and 8 s (bands at 41 k-points) on 4 vCPUs (Intel Xeon 6975P-C).", "Together these used 3.7 vCPU-minutes."]}}